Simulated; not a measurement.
{"formula": "CaLa2Fe3O9", "space_group": "Pnma", "property": "electric field gradients and quadrupole couplings", "method": {"name": "r²SCAN+U (U = 2.5 eV on Fe)", "program": "dft", "known_error": "In our tests on 74 crystals, none a known magnet or with a U, 83 quadrupole couplings lay typically 10% from the measured ones, but small ones can be far off, and in four salts with nearly degenerate d orbitals Fe's Mössbauer splittings were mostly 1.6 to 3 times too large."}, "notes": ["The gradients are for atoms at rest. Vzz is the tensor's principal value of largest size. A coupling is the size of eQVzz/h, for the isotope's tabulated quadrupole moment Q (Stone, IAEA, INDC(NDS)-0833, 2021). A site's number counts its element's sites in the structure's order.", "The remaining notes are on the crystal's structure and ground state.", "In our tests on oxides, the gap in r²SCAN with a U missed measured ones by 0.5 eV on average, and was about as often too wide as too narrow.", "r²SCAN+U can choose the wrong magnetic order, or give one to a crystal that really has none."], "caution": "The crystal's structure or ground state is in some doubt; see the notes after the results.", "values": {"sites": {"Ca": {"Vzz_1e21_V_per_m2": -2.16, "asymmetry": 0.63, "isotope": "43Ca", "quadrupole_coupling_size_MHz": 2.14, "highest_NQR_line_MHz": 0.439}, "La1": {"Vzz_1e21_V_per_m2": -7.89, "asymmetry": 0.41, "Vzz_axis": "at 36° to its shortest bond (to O)", "isotope": "139La", "quadrupole_coupling_size_MHz": 39.3, "highest_NQR_line_MHz": 8.28}, "La2": {"Vzz_1e21_V_per_m2": -11.3, "asymmetry": 0.54, "Vzz_axis": "at 41° to its shortest bond (to O)", "isotope": "139La", "quadrupole_coupling_size_MHz": 56.3, "highest_NQR_line_MHz": 11.7}, "Fe1": {"Vzz_1e21_V_per_m2": 7.54, "asymmetry": 0.21}, "Fe2": {"Vzz_1e21_V_per_m2": -4.91, "asymmetry": 0.21}, "O1": {"Vzz_1e21_V_per_m2": 10.6, "asymmetry": 0.03, "isotope": "17O", "quadrupole_coupling_size_MHz": 6.58, "highest_NQR_line_MHz": 1.97}, "O2": {"Vzz_1e21_V_per_m2": 4.82, "asymmetry": 0.36, "isotope": "17O", "quadrupole_coupling_size_MHz": 2.98, "highest_NQR_line_MHz": 0.873}, "O3": {"Vzz_1e21_V_per_m2": 4.7, "asymmetry": 0.28, "isotope": "17O", "quadrupole_coupling_size_MHz": 2.91, "highest_NQR_line_MHz": 0.86}, "O4": {"Vzz_1e21_V_per_m2": 10.2, "asymmetry": 0.09, "isotope": "17O", "quadrupole_coupling_size_MHz": 6.34, "highest_NQR_line_MHz": 1.9}, "O5": {"Vzz_1e21_V_per_m2": 10.3, "asymmetry": 0.06, "isotope": "17O", "quadrupole_coupling_size_MHz": 6.39, "highest_NQR_line_MHz": 1.91}, "O6": {"Vzz_1e21_V_per_m2": 5.6, "asymmetry": 0.39, "isotope": "17O", "quadrupole_coupling_size_MHz": 3.47, "highest_NQR_line_MHz": 1.01}}}, "structure": {"cell": {"a": 16.58, "b": 7.74, "c": 5.49}, "sites": [["Ca", "4c", 0.153, 0.25, 0.0056], ["La", "4c", 0.3224, 0.25, 0.49], ["La", "4c", 0.4927, 0.25, 0.0045], ["Fe", "4a", 0, 0, 0], ["Fe", "8d", 0.1692, 0.0018, 0.4949], ["O", "4c", 0.0025, 0.25, 0.9386], ["O", "4c", 0.1695, 0.25, 0.5774], ["O", "4c", 0.3432, 0.25, 0.9262], ["O", "8d", 0.0707, 0.0334, 0.2738], ["O", "8d", 0.0909, 0.5355, 0.7794], ["O", "8d", 0.2371, 0.0435, 0.206]], "relaxed_in": "r²SCAN+U (U = 2.5 eV on Fe)", "starting_structure": "a calculated one from the Materials Project"}, "ground_state": {"method": "r²SCAN+U", "program": "dft", "energy_above_hull_meV_per_atom": 3, "magnetic_order": "antiferromagnetic"}, "notes_on_the_results": {"notes": ["The gradients are those of the magnetic state, whose order, uneven filling of the orbitals or slight distortion can give a site a gradient or an asymmetry that the structure's symmetry forbids. Where it makes a site's atoms differ, the largest is given. Vzz runs from −1.59 to +7.54 at Fe1, from −4.91 to +1.30 at Fe2, from +4.3 to +10.2 at O4, from +4.2 to +10.3 at O5 and from +4.22 to +5.60 at O6. An NQR line leaves out the hyperfine field of that order, which would split it.", "The remaining notes are on the crystal's structure and ground state.", "In its magnetic order, a distortion shifts atoms by up to 0.06 Å, which is averaged out in the structure that is given.", "The electrons with a U may settle in several states, and this is the lowest that a search found in this cell."]}, "run_times": {"this_property": ["r²SCAN+U single point with electric field gradients (60 atoms, 60 k-points, spin-polarised): 4.6 min on 16 vCPUs (AMD EPYC)."]}}